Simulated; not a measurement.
{"formula": "Hf3V2Ge3", "space_group": "P6_3/mcm", "property": "Bader charges", "method": {"name": "r²SCAN, with Bader's analysis of the density", "program": "our DFT code", "known_error": "In our tests on over 100 crystals, our DFT code's and VASP's mean charges of an element differed by 0.01 e in the median, and by about 0.3 e at most, in perchlorates, where our DFT code's match a calculation with all the electrons."}, "notes": ["A Bader charge is not an oxidation state: in a salt it's usually smaller, and in an alloy it also counts how the atoms share the space.", "Our own script averages the atoms' charges, and gives any maximum of the density on a bond between two like atoms of a non-metal or metalloid to those atoms.", "Electrons between the atoms, as in an electride, count as an atom's unless the density has a maximum there.", "The values leave out spin–orbit coupling."], "caution": "The crystal's structure or ground state is in some doubt; see the notes after the results.", "values": {"mean_charges_e": {"Hf": 1.19, "V": 0.74, "Ge": -1.68}, "mean_basin_volumes_Å3": {"Hf": 16.0, "V": 11.8, "Ge": 21.1}}, "structure": {"cell": {"a": 7.718, "c": 5.236}, "sites": [["Hf", "6g", 0.2504, 0, 0.25], ["V", "4d", "1/3", "2/3", 0], ["Ge", "6g", 0.6034, 0, 0.25]], "relaxed_in": "r²SCAN", "starting_structure": "a calculated one from the Alexandria database"}, "ground_state": {"method": "r²SCAN", "program": "our DFT code", "energy_above_hull_meV_per_atom": 6, "magnetic_order": "antiferromagnetic"}, "notes_on_the_results": {"notes": ["The remaining notes are on the crystal's structure and ground state.", "Only some starts reach its moments, and DFT often gives such a metal moments that the real one lacks, so this one's may not be real."]}, "run_times": {"this_property": ["Our DFT code, r²SCAN single point with Bader charges (16 atoms, 490 k-points, spin-polarised): 51 s on 16 vCPUs (AMD EPYC)."]}}